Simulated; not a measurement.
{"formula": "Zr12TiAl3", "space_group": "P4/mmm", "property": "Bader charges", "method": {"name": "r²SCAN, with Bader's analysis of the density", "program": "our DFT code", "known_error": "In our tests on over 100 crystals, our DFT code's and VASP's mean charges of an element differed by 0.01 e in the median, and by about 0.3 e at most, in perchlorates, where our DFT code's match a calculation with all the electrons."}, "notes": ["Sites are numbered by element in the order of the structure's list, and are given only where an element's atoms differ by 0.05 e or more.", "A Bader charge is not an oxidation state: in a salt it's usually smaller, and in an alloy it also counts how the atoms share the space.", "Our own script averages the atoms' charges, and gives any maximum of the density on a bond between two like atoms of a non-metal or metalloid to those atoms.", "Electrons between the atoms, as in an electride, count as an atom's unless the density has a maximum there."], "caution": "The crystal's structure or ground state is in some doubt; see the notes after the results.", "structure": {"cell": {"a": 4.389, "c": 17.658}, "sites": [["Zr", "1a", 0, 0, 0], ["Zr", "1b", 0, 0, 0.5], ["Zr", "2g", 0, 0, 0.2537], ["Zr", "4i", 0, 0.5, 0.1274], ["Zr", "4i", 0, 0.5, 0.3766], ["Ti", "1c", 0.5, 0.5, 0], ["Al", "1d", 0.5, 0.5, 0.5], ["Al", "2h", 0.5, 0.5, 0.252]], "relaxed_in": "r²SCAN", "starting_structure": "a calculated one from the Alexandria database"}, "values": {"mean_charges_e": {"Zr": 0.3, "Ti": 0.17, "Al": -1.27}, "charges_of_unlike_sites_e": {"Zr1": 0.19, "Zr2": 0.41, "Zr3": 0.35, "Zr4": 0.16, "Zr5": 0.43}, "mean_basin_volumes_Å3": {"Zr": 20.7, "Ti": 18.2, "Al": 24.7}}, "ground_state": {"method": "r²SCAN", "program": "our DFT code", "energy_above_hull_meV_per_atom": 31, "magnetic_order": "antiferromagnetic"}, "notes_on_the_results": {"notes": ["The remaining notes are on the crystal's structure and ground state.", "Only some starts reach its moments, and DFT often gives such a metal moments that the real one lacks, so this one's may not be real."]}, "run_times": {"this_property": ["Our DFT code, r²SCAN single point with Bader charges (32 atoms, 392 k-points, spin-polarised): 5.1 min on 16 vCPUs (AMD EPYC)."]}}